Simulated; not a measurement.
{"formula": "K2Co(H2P2O7)2·2H2O", "space_group": "P-1", "property": "infrared spectrum", "method": {"name": "r²SCAN+U (U = 2.3 eV on Co), from the harmonic vibrations at Γ and the Born charges, with those charges from Berry phases, and with the electronic permittivity in HSE06", "program": "dft", "known_error": "In our tests of r²SCAN on 200 measured infrared and Raman lines of 41 crystals, half of the frequencies were within 1.6% and nine in ten within 7%, soft ones worst, but no intensity was compared with a measurement; none of those tests was on a magnet."}, "notes": ["In our tests HSE06's electronic permittivity was 5% below the measured one in MnO, and 7 to 25% below PBEsol+U's in four oxides.", "By symmetry, the optical modes are 45Ag, seen in Raman spectra alone; and 45Au, seen in infrared spectra alone.", "Only a few kinds of bond are examined in naming a mode's motion, so it may also stretch others.", "The lines are at their harmonic, transverse frequencies. Stability away from Γ wasn't calculated. Intensities are areas, averaged over directions and for a mole of the formula as it's written. A relative one has the largest as 100, and is null where symmetry forbids the line. Only the main shares of the kinetic energy are given.", "The remaining notes are on the crystal's structure and ground state.", "In our tests on oxides, the gap in r²SCAN with a U missed measured ones by 0.5 eV on average, and was about as often too wide as too narrow.", "r²SCAN+U can choose the wrong magnetic order, or give one to a crystal that really has none."], "caution": "Some of these results are doubtful; see the notes after them.", "values": {"infrared_active_lines": 45, "strongest_line_cm-1": 2615, "its_intensity_km_per_mol": 7986, "total_intensity_km_per_mol": 35466, "highest_polar_longitudinal_frequency_cm-1": 3452, "lines": [{"frequency_cm-1": 55, "symmetry": "Ag", "relative_intensity": null, "raman_active": true, "kinetic_energy": "O 66%, P 30%", "motion": "shifts H₂P₂O₇ groups"}, {"frequency_cm-1": 67, "symmetry": "Ag", "relative_intensity": null, "raman_active": true, "kinetic_energy": "K 82%, O 15%"}, {"frequency_cm-1": 71, "symmetry": "Au", "relative_intensity": 0, "raman_active": false, "kinetic_energy": "K 59%, O 34%"}, {"frequency_cm-1": 72, "symmetry": "Au", "relative_intensity": 0, "raman_active": false, "kinetic_energy": "O 60%, K 23%"}, {"frequency_cm-1": 73, "symmetry": "Ag", "relative_intensity": null, "raman_active": true, "kinetic_energy": "O 46%, K 43%"}, {"frequency_cm-1": 89, "symmetry": "Ag", "relative_intensity": null, "raman_active": true, "kinetic_energy": "O 61%, K 27%"}, {"frequency_cm-1": 92, "symmetry": "Au", "relative_intensity": 0, "raman_active": false, "kinetic_energy": "O 56%, K 33%"}, {"frequency_cm-1": 104, "symmetry": "Ag", "relative_intensity": null, "raman_active": true, "kinetic_energy": "O 52%, K 34%"}, {"frequency_cm-1": 111, "symmetry": "Au", "relative_intensity": 0, "raman_active": false, "kinetic_energy": "O 50%, K 44%"}, {"frequency_cm-1": 118, "symmetry": "Ag", "relative_intensity": null, "raman_active": true, "kinetic_energy": "O 69%"}, {"frequency_cm-1": 124, "symmetry": "Ag", "relative_intensity": null, "raman_active": true, "kinetic_energy": "O 58%, P 22%, K 19%"}, {"frequency_cm-1": 130, "symmetry": "Au", "relative_intensity": 0, "raman_active": false, "kinetic_energy": "K 58%, O 21%"}, {"frequency_cm-1": 140, "symmetry": "Ag", "relative_intensity": null, "raman_active": true, "kinetic_energy": "K 48%, O 42%"}, {"frequency_cm-1": 143, "symmetry": "Au", "relative_intensity": 0, "raman_active": false, "kinetic_energy": "O 46%, Co 23%, K 17%"}, {"frequency_cm-1": 154, "symmetry": "Ag", "relative_intensity": null, "raman_active": true, "kinetic_energy": "O 64%, K 18%, P 16%"}, {"frequency_cm-1": 162, "symmetry": "Au", "relative_intensity": 0, "raman_active": false, "kinetic_energy": "O 65%, Co 16%"}, {"frequency_cm-1": 165, "symmetry": "Ag", "relative_intensity": null, "raman_active": true, "kinetic_energy": "O 87%", "motion": "shifts H₂O groups"}, {"frequency_cm-1": 166, "symmetry": "Au", "relative_intensity": 0, "raman_active": false, "kinetic_energy": "O 57%, Co 28%"}, {"frequency_cm-1": 175, "symmetry": "Au", "relative_intensity": 0, "raman_active": false, "kinetic_energy": "O 69%, Co 15%"}, {"frequency_cm-1": 187, "symmetry": "Ag", "relative_intensity": null, "raman_active": true, "kinetic_energy": "O 83%"}, {"frequency_cm-1": 193, "symmetry": "Au", "relative_intensity": 1, "raman_active": false, "kinetic_energy": "O 74%, Co 17%"}, {"frequency_cm-1": 204, "symmetry": "Ag", "relative_intensity": null, "raman_active": true, "kinetic_energy": "O 81%, P 15%", "motion": "turns H₂P₂O₇ groups"}, {"frequency_cm-1": 219, "symmetry": "Au", "relative_intensity": 2, "raman_active": false, "kinetic_energy": "O 81%", "motion": "bends H₂P₂O₇ groups"}, {"frequency_cm-1": 234, "symmetry": "Au", "relative_intensity": 0, "raman_active": false, "kinetic_energy": "O 55%, Co 32%"}, {"frequency_cm-1": 238, "symmetry": "Ag", "relative_intensity": null, "raman_active": true, "kinetic_energy": "O 85%", "motion": "bends H₂P₂O₇ groups"}, {"frequency_cm-1": 250, "symmetry": "Ag", "relative_intensity": null, "raman_active": true, "kinetic_energy": "O 87%", "motion": "shifts H₂O groups"}, {"frequency_cm-1": 260, "symmetry": "Au", "relative_intensity": 2, "raman_active": false, "kinetic_energy": "O 57%, Co 34%"}, {"frequency_cm-1": 267, "symmetry": "Au", "relative_intensity": 0, "raman_active": false, "kinetic_energy": "O 73%"}, {"frequency_cm-1": 303, "symmetry": "Ag", "relative_intensity": null, "raman_active": true, "kinetic_energy": "O 95%", "motion": "bends H₂P₂O₇ groups"}, {"frequency_cm-1": 315, "symmetry": "Ag", "relative_intensity": null, "raman_active": true, "kinetic_energy": "O 93%", "motion": "bends H₂P₂O₇ groups"}, {"frequency_cm-1": 319, "symmetry": "Au", "relative_intensity": 1, "raman_active": false, "kinetic_energy": "O 80%", "motion": "bends H₂P₂O₇ groups"}, {"frequency_cm-1": 333, "symmetry": "Au", "relative_intensity": 3, "raman_active": false, "kinetic_energy": "O 83%", "motion": "bends H₂P₂O₇ groups"}, {"frequency_cm-1": 354, "symmetry": "Ag", "relative_intensity": null, "raman_active": true, "kinetic_energy": "O 88%"}, {"frequency_cm-1": 366, "symmetry": "Au", "relative_intensity": 3, "raman_active": false, "kinetic_energy": "O 80%", "motion": "bends H₂P₂O₇ groups"}, {"frequency_cm-1": 381, "symmetry": "Ag", "relative_intensity": null, "raman_active": true, "kinetic_energy": "O 83%", "motion": "bends H₂P₂O₇ groups"}, {"frequency_cm-1": 382, "symmetry": "Au", "relative_intensity": 0, "raman_active": false, "kinetic_energy": "O 80%", "motion": "stretches Co–O"}, {"frequency_cm-1": 409, "symmetry": "Ag", "relative_intensity": null, "raman_active": true, "kinetic_energy": "O 92%", "motion": "bends H₂P₂O₇ groups"}, {"frequency_cm-1": 413, "symmetry": "Au", "relative_intensity": 1, "raman_active": false, "kinetic_energy": "O 87%", "motion": "bends H₂P₂O₇ groups"}, {"frequency_cm-1": 452, "symmetry": "Ag", "relative_intensity": null, "raman_active": true, "kinetic_energy": "O 69%, P 27%", "motion": "bends H₂P₂O₇ groups"}, {"frequency_cm-1": 455, "symmetry": "Au", "relative_intensity": 1, "raman_active": false, "kinetic_energy": "O 82%", "motion": "bends H₂P₂O₇ groups"}, {"frequency_cm-1": 470, "symmetry": "Ag", "relative_intensity": null, "raman_active": true, "kinetic_energy": "O 83%, P 15%", "motion": "bends H₂P₂O₇ groups"}, {"frequency_cm-1": 472, "symmetry": "Au", "relative_intensity": 9, "raman_active": false, "kinetic_energy": "O 70%, P 26%", "motion": "bends H₂P₂O₇ groups"}, {"frequency_cm-1": 506, "symmetry": "Ag", "relative_intensity": null, "raman_active": true, "kinetic_energy": "O 80%, P 16%", "motion": "bends H₂P₂O₇ groups"}, {"frequency_cm-1": 508, "symmetry": "Au", "relative_intensity": 3, "raman_active": false, "kinetic_energy": "O 75%, P 23%", "motion": "bends H₂P₂O₇ groups"}, {"frequency_cm-1": 527, "symmetry": "Au", "relative_intensity": 5, "raman_active": false, "kinetic_energy": "O 75%, P 23%", "motion": "bends H₂P₂O₇ groups"}, {"frequency_cm-1": 532, "symmetry": "Ag", "relative_intensity": null, "raman_active": true, "kinetic_energy": "O 69%, P 27%", "motion": "bends H₂P₂O₇ groups"}, {"frequency_cm-1": 547, "symmetry": "Ag", "relative_intensity": null, "raman_active": true, "kinetic_energy": "O 75%, P 23%", "motion": "bends H₂P₂O₇ groups"}, {"frequency_cm-1": 564, "symmetry": "Au", "relative_intensity": 3, "raman_active": false, "kinetic_energy": "O 71%, P 24%", "motion": "bends H₂P₂O₇ groups"}, {"frequency_cm-1": 576, "symmetry": "Au", "relative_intensity": 1, "raman_active": false, "kinetic_energy": "O 77%, P 21%", "motion": "bends H₂P₂O₇ groups"}, {"frequency_cm-1": 580, "symmetry": "Ag", "relative_intensity": null, "raman_active": true, "kinetic_energy": "O 76%, P 22%", "motion": "bends H₂P₂O₇ groups"}, {"frequency_cm-1": 675, "symmetry": "Ag", "relative_intensity": null, "raman_active": true, "kinetic_energy": "H 92%", "motion": "turns H₂O groups"}, {"frequency_cm-1": 676, "symmetry": "Au", "relative_intensity": 3, "raman_active": false, "kinetic_energy": "H 89%", "motion": "turns H₂O groups"}, {"frequency_cm-1": 727, "symmetry": "Ag", "relative_intensity": null, "raman_active": true, "kinetic_energy": "O 46%, P 39%, H 15%", "motion": "stretches P–O"}, {"frequency_cm-1": 727, "symmetry": "Au", "relative_intensity": 3, "raman_active": false, "kinetic_energy": "O 47%, P 41%", "motion": "stretches P–O"}, {"frequency_cm-1": 806, "symmetry": "Au", "relative_intensity": 6, "raman_active": false, "kinetic_energy": "H 89%", "motion": "turns H₂O groups"}, {"frequency_cm-1": 810, "symmetry": "Ag", "relative_intensity": null, "raman_active": true, "kinetic_energy": "H 83%", "motion": "turns H₂O groups"}, {"frequency_cm-1": 831, "symmetry": "Ag", "relative_intensity": null, "raman_active": true, "kinetic_energy": "H 94%", "motion": "turns H₂O groups"}, {"frequency_cm-1": 844, "symmetry": "Au", "relative_intensity": 0, "raman_active": false, "kinetic_energy": "H 92%", "motion": "turns H₂O groups"}, {"frequency_cm-1": 899, "symmetry": "Ag", "relative_intensity": null, "raman_active": true, "kinetic_energy": "O 70%, P 20%", "motion": "stretches P–O antisymmetrically"}, {"frequency_cm-1": 901, "symmetry": "Au", "relative_intensity": 4, "raman_active": false, "kinetic_energy": "H 95%", "motion": "bends H₂P₂O₇ groups"}, {"frequency_cm-1": 914, "symmetry": "Au", "relative_intensity": 24, "raman_active": false, "kinetic_energy": "O 73%, P 23%", "motion": "stretches P–O antisymmetrically"}, {"frequency_cm-1": 924, "symmetry": "Ag", "relative_intensity": null, "raman_active": true, "kinetic_energy": "H 82%, O 16%", "motion": "bends H₂P₂O₇ groups"}, {"frequency_cm-1": 953, "symmetry": "Au", "relative_intensity": 6, "raman_active": false, "kinetic_energy": "O 46%, H 39%", "motion": "stretches P–O"}, {"frequency_cm-1": 965, "symmetry": "Ag", "relative_intensity": null, "raman_active": true, "kinetic_energy": "O 86%", "motion": "stretches P–O"}, {"frequency_cm-1": 976, "symmetry": "Au", "relative_intensity": 10, "raman_active": false, "kinetic_energy": "H 53%, O 37%"}, {"frequency_cm-1": 977, "symmetry": "Ag", "relative_intensity": null, "raman_active": true, "kinetic_energy": "H 63%, O 26%", "motion": "bends H₂P₂O₇ groups"}, {"frequency_cm-1": 983, "symmetry": "Au", "relative_intensity": 4, "raman_active": false, "kinetic_energy": "O 80%, P 17%", "motion": "stretches P–O"}, {"frequency_cm-1": 993, "symmetry": "Ag", "relative_intensity": null, "raman_active": true, "kinetic_energy": "O 47%, H 32%, P 21%", "motion": "stretches P–O"}, {"frequency_cm-1": 1066, "symmetry": "Ag", "relative_intensity": null, "raman_active": true, "kinetic_energy": "O 66%, P 30%", "motion": "stretches P–O"}, {"frequency_cm-1": 1080, "symmetry": "Au", "relative_intensity": 23, "raman_active": false, "kinetic_energy": "O 64%, P 33%", "motion": "stretches P–O"}, {"frequency_cm-1": 1094, "symmetry": "Au", "relative_intensity": 4, "raman_active": false, "kinetic_energy": "O 66%, P 33%", "motion": "stretches P–O symmetrically"}, {"frequency_cm-1": 1106, "symmetry": "Ag", "relative_intensity": null, "raman_active": true, "kinetic_energy": "O 62%, P 36%", "motion": "stretches P–O"}, {"frequency_cm-1": 1161, "symmetry": "Ag", "relative_intensity": null, "raman_active": true, "kinetic_energy": "O 56%, P 41%", "motion": "stretches P–O antisymmetrically"}, {"frequency_cm-1": 1162, "symmetry": "Au", "relative_intensity": 17, "raman_active": false, "kinetic_energy": "O 55%, P 41%", "motion": "stretches P–O antisymmetrically"}, {"frequency_cm-1": 1184, "symmetry": "Au", "relative_intensity": 22, "raman_active": false, "kinetic_energy": "O 54%, P 43%", "motion": "stretches P–O antisymmetrically"}, {"frequency_cm-1": 1211, "symmetry": "Ag", "relative_intensity": null, "raman_active": true, "kinetic_energy": "O 54%, P 42%", "motion": "stretches P–O antisymmetrically"}, {"frequency_cm-1": 1306, "symmetry": "Ag", "relative_intensity": null, "raman_active": true, "kinetic_energy": "H 92%", "motion": "bends H₂P₂O₇ groups"}, {"frequency_cm-1": 1312, "symmetry": "Au", "relative_intensity": 4, "raman_active": false, "kinetic_energy": "H 93%", "motion": "bends H₂P₂O₇ groups"}, {"frequency_cm-1": 1362, "symmetry": "Au", "relative_intensity": 7, "raman_active": false, "kinetic_energy": "H 90%", "motion": "bends H₂P₂O₇ groups"}, {"frequency_cm-1": 1364, "symmetry": "Ag", "relative_intensity": null, "raman_active": true, "kinetic_energy": "H 91%", "motion": "bends H₂P₂O₇ groups"}, {"frequency_cm-1": 1678, "symmetry": "Au", "relative_intensity": 3, "raman_active": false, "kinetic_energy": "H 94%", "motion": "bends H₂O groups"}, {"frequency_cm-1": 1679, "symmetry": "Ag", "relative_intensity": null, "raman_active": true, "kinetic_energy": "H 94%", "motion": "bends H₂O groups"}, {"frequency_cm-1": 2548, "symmetry": "Ag", "relative_intensity": null, "raman_active": true, "kinetic_energy": "H 92%", "motion": "stretches O–H"}, {"frequency_cm-1": 2607, "symmetry": "Au", "relative_intensity": 87, "raman_active": false, "kinetic_energy": "H 92%", "motion": "stretches O–H"}, {"frequency_cm-1": 2615, "symmetry": "Au", "relative_intensity": 100, "raman_active": false, "kinetic_energy": "H 92%", "motion": "stretches O–H"}, {"frequency_cm-1": 2632, "symmetry": "Ag", "relative_intensity": null, "raman_active": true, "kinetic_energy": "H 92%", "motion": "stretches O–H"}, {"frequency_cm-1": 3372, "symmetry": "Ag", "relative_intensity": null, "raman_active": true, "kinetic_energy": "H 95%", "motion": "stretches O–H"}, {"frequency_cm-1": 3373, "symmetry": "Au", "relative_intensity": 33, "raman_active": false, "kinetic_energy": "H 95%", "motion": "stretches O–H"}, {"frequency_cm-1": 3419, "symmetry": "Ag", "relative_intensity": null, "raman_active": true, "kinetic_energy": "H 93%", "motion": "stretches O–H"}, {"frequency_cm-1": 3419, "symmetry": "Au", "relative_intensity": 42, "raman_active": false, "kinetic_energy": "H 93%", "motion": "stretches O–H"}]}, "structure": {"cell": {"a": 6.84, "b": 7.387, "c": 7.556, "alpha": 80.02, "beta": 72.37, "gamma": 82.78}, "sites": [["K", "2i", 0.3881, 0.7586, 0.2001], ["Co", "1a", 0, 0, 0], ["H", "2i", 0.1272, 0.1761, 0.6424], ["H", "2i", 0.1124, 0.3143, 0.7838], ["H", "2i", 0.2501, 0.4513, 0.0308], ["H", "2i", 0.4477, 0.2267, 0.4277], ["P", "2i", 0.1786, 0.2226, 0.2558], ["P", "2i", 0.2499, 0.6863, 0.74], ["O", "2i", 0.0496, 0.2086, 0.7668], ["O", "2i", 0.063, 0.7345, 0.6469], ["O", "2i", 0.2075, 0.1024, 0.1071], ["O", "2i", 0.2424, 0.8215, 0.8694], ["O", "2i", 0.2411, 0.487, 0.8308], ["O", "2i", 0.2655, 0.1447, 0.4157], ["O", "2i", 0.2669, 0.4141, 0.1631], ["O", "2i", 0.4345, 0.7092, 0.5585]], "relaxed_in": "r²SCAN+U (U = 2.3 eV on Co)", "starting_structure": "a measured one from the Crystallography Open Database"}, "ground_state": {"method": "r²SCAN+U", "program": "dft", "energy_above_hull_meV_per_atom": 0, "magnetic_order": "ferromagnetic", "kind_of_order_is_decided_in_this_method": false}, "notes_on_the_results": {"notes": ["The second strongest line, at 2607 cm⁻¹, is 87% as strong as the strongest, so a small error could make them change places.", "The Born charges, as means over directions and each element's atoms, are 1.22 for K, 2.17 for Co, 0.74 for H, 3.31 for P and −1.48 for O. A line's dipole needn't follow from the mean Born charges, since their principal values run from 0.26 to 2.13 for H and from −2.96 to −0.75 for O.", "A proton lies in a short hydrogen bond, which harmonic vibrations describe poorly.", "The remaining notes are on the crystal's structure and ground state.", "The magnetic order is undecided, since the lowest states are too close to rank with confidence."]}, "run_times": {"this_property": ["r²SCAN+U finite-difference Γ-point phonons with their ground state (31 atoms, 36 k-points, spin-polarised): 35 min on 16 vCPUs (Intel Xeon).", "r²SCAN+U single point with Berry-phase polarisation, 94 runs (31 atoms, 36 k-points, spin-polarised): 13 to 43 s each on 16 vCPUs, summing to 40 min.", "HSE06 single point (31 atoms, 8 k-points, spin-polarised): 58 s on 16 vCPUs (Intel Xeon).", "HSE06 DFPT permittivity and Born charges with their ground state (31 atoms, 8 k-points, further k-points of its own for the field's response, spin-polarised): 4.7 min on 32 vCPUs (Intel Xeon).", "Together these used 23 vCPU-hours."]}}